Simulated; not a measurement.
{"formula": "ZnO", "space_group": "Pbca", "property": "refractive index and optical absorption", "method": {"name": "r²SCAN by independent particles, moved to HSE06's gap, without excitons, local fields, phonons or spin–orbit coupling", "program": "dft", "known_error": "In our tests on 54 crystals with direct gaps over 1.2 eV, it missed the refractive index measured below the gap by 3% on average, while Abbe numbers were about a quarter too high, and absorption near the edge was often only half the measured."}, "notes": ["The onsets share the error of HSE06's gap. In our tests on 31 oxides and halides of Zn, Cd, Ga, In, Ge, Sn or Sb, HSE06's gap was nearly always narrower than the measured one, by 0.55 eV on average.", "The remaining notes are on the crystal's structure and ground state.", "The gap of an oxide of Zn, Cd, In or tetravalent Sn in r²SCAN is often half the real one."], "caution": "Some of these results are doubtful; see the notes after them.", "structure": {"cell": {"a": 5.454, "b": 6.428, "c": 5.64}, "sites": [["Zn", "8c", 0.1834, 0.1341, 0.0898], ["O", "8c", 0.1868, 0.6322, 0.4096]], "relaxed_in": "r²SCAN", "starting_structure": "a calculated one from the Alexandria database"}, "values": {"refractive_index_at_long_wavelengths": 1.91, "electronic_permittivity": 3.65, "refractive_index_at_589_nm": 2.0, "refractive_index_at_589_nm_by_polarisation": {"along a": 1.98, "along b": 2.01, "along c": 2.03}, "birefringence_at_long_wavelengths": 0.028, "birefringence_at_589_nm": 0.054, "abbe_number": null, "onset_of_direct_absorption_at_1_per_μm_eV": 2.6, "onset_above_band_gap_eV": 0.03, "onset_of_direct_absorption_at_10_per_μm_eV": 3.28, "direct_absorption_at_589_nm_per_μm": 0, "efficiency_of_an_ideal_solar_cell_0.5_μm_thick_by_direct_absorption_percent": 10.6}, "measured": ["Measured on ZnO (wurtzite, P63mc): electronic permittivity 3.73 (300 K, square of refractive index).", "Measured on ZnO (wurtzite, P63mc): electronic permittivity 3.75.", "Measured on ZnO (P63mc): electronic permittivity 3.7.", "Measured on ZnO (phase not stated): refractive index 2.01 (single value).", "Measured on ZnO (wurtzite, P63mc): refractive index 2 (single crystal, at 600 nm, in the basal plane).", "Measured on ZnO (zincite, P63mc): refractive index 2.029 (at 589 nm, along c).", "Measured on ZnO (zincite, P63mc): refractive index 2.013 (at 589 nm).", "Measured on ZnO (P63mc): refractive index 1.9985 (at 600 nm, in the basal plane, 298 K).", "Measured on ZnO (P63mc): refractive index 2.01 (average index).", "Measured on ZnO (wurtzite, P63mc): refractive index 2 (in the basal plane, wavelength within 546-633 nm).", "Measured on ZnO (wurtzite, P63mc): refractive index 2.02 (single crystal, at 589 nm, along c, 298 K).", "Measured on ZnO (hexagonal, P63mc): size of the birefringence 0.016 (at 589 nm).", "Measured on ZnO (zincite, P63mc): size of the birefringence 0.016 (at 589 nm, uniaxial positive)."], "ground_state": {"method": "r²SCAN", "program": "dft", "energy_above_hull_meV_per_atom": 37, "magnetic_order": "none"}, "notes_on_the_results": {"notes": ["Every transition is moved up by 1.32 eV, which makes the least direct gap 2.56 eV, as in HSE06. That is also its band gap.", "The transition across r²SCAN's least direct gap, at Γ, is allowed: its Kane energy 2|p|²/m is 1.58 eV, as a mean over polarisations (0.00 along a, 0.00 along b and 4.7 along c). Another strong transition lies only 0.07 eV higher, and isn't counted.", "Some polarisation reaches 1 per μm at 2.56 eV, and at 2.79 eV all of them do, a spread of 0.23 eV. By axis, it is first reached at 2.79 eV along a, 2.63 eV along b and 2.56 eV along c.", "Up to 10 eV, the mean ε₂, smoothed by 0.1 eV, has a peak of 2.5 at 9.1 eV.", "The mean index rises by 0.1604 from 656 to 486 nm, for an Abbe number of 6.3, which doesn't count, since the crystal absorbs at or near those wavelengths.", "Sunlight (AM1.5G) offers 5.5 mA/cm² above the band gap of 2.56 eV, of which a film 500 nm thick on a mirror, with no reflection at its front, absorbs 5.1. With only the radiative loss of a perfect absorber with that gap, a film's efficiency would be 10.6%. That is as uncertain as the absorption near the edge.", "The shift exceeds the gap that it corrects, so the strength of the absorption near the edge is uncertain.", "The remaining notes are on the crystal's structure and ground state.", "The crystal lies 37 meV per atom above another structure of this formula, a measured one (COD 2300450) in space group P6_3mc."]}, "run_times": {"this_property": ["HSE06 single point with band energies (16 atoms, 5×5×5 k-mesh, bands at 2 k-points): 31 s on 16 vCPUs (AMD EPYC).", "r²SCAN single point with independent-particle optics (16 atoms, 96 k-points, 48-point k-mesh for the optics, 117 bands, k·p interpolation between the k-points): 61 s on 4 vCPUs (AMD EPYC).", "r²SCAN single point with independent-particle optics (16 atoms, 96 k-points, 1 k-point for the optics, 21 empty bands): 16 s on 4 vCPUs (AMD EPYC).", "Together these used 13 vCPU-minutes."]}}